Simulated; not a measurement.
{"formula": "CH4LaNaO7P2", "space_group": "P2_1/c", "property": "refractive index and optical absorption", "method": {"name": "r²SCAN+rVV10 by independent particles, moved to HSE06's gap, without excitons, local fields, phonons or spin–orbit coupling", "program": "dft", "known_error": "In our tests on 54 crystals with direct gaps over 1.2 eV, it missed the refractive index measured below the gap by 3% on average, while Abbe numbers were about a quarter too high, and absorption near the edge was often only half the measured."}, "notes": ["r²SCAN+rVV10 misplaces the f levels of La, so the transitions from or to them are unreliable.", "The onsets share the error of HSE06's gap. In our tests on 19 crystals other than halides to which it gave over 6 eV, HSE06 missed the measured gap, mostly an edge of absorption, by 0.65 eV on average, and was usually too narrow.", "The remaining notes are on the crystal's structure and ground state.", "The gap in r²SCAN+rVV10 is typically 20 to 30% too narrow, by our tests."], "caution": "The crystal's structure or ground state is in some doubt; see the notes after the results.", "structure": {"cell": {"a": 6.828, "b": 14.884, "c": 6.758, "beta": 90.09}, "sites": [["Na", "4e", 0.1889, 0.0391, 0.1476], ["La", "4e", 0.322, 0.5993, 0.1077], ["H", "4e", 0.0486, 0.7267, 0.3742], ["H", "4e", 0.1137, 0.6535, 0.513], ["H", "4e", 0.1974, 0.2173, 0.8854], ["H", "4e", 0.3318, 0.2439, 0.6731], ["C", "4e", 0.2965, 0.1892, 0.7746], ["P", "4e", 0.1704, 0.1034, 0.6389], ["P", "4e", 0.4758, 0.6576, 0.608], ["O", "4e", 0.0091, 0.6477, 0.952], ["O", "4e", 0.0545, 0.661, 0.3834], ["O", "4e", 0.1224, 0.025, 0.7794], ["O", "4e", 0.3114, 0.066, 0.4796], ["O", "4e", 0.3647, 0.5932, 0.7431], ["O", "4e", 0.3657, 0.7459, 0.5784], ["O", "4e", 0.4796, 0.1131, 0.091]], "relaxed_in": "r²SCAN+rVV10", "starting_structure": "a measured one from the Crystallography Open Database"}, "values": {"refractive_index_at_long_wavelengths": 1.67, "electronic_permittivity": 2.78, "refractive_index_at_589_nm": 1.68, "refractive_index_at_589_nm_by_polarisation": {"at 39° from a": 1.66, "at 39° from c": 1.68, "along b": 1.7}, "birefringence_at_long_wavelengths": 0.03, "birefringence_at_589_nm": 0.032, "abbe_number": 68, "onset_of_direct_absorption_at_1_per_μm_eV": 7.21, "onset_above_band_gap_eV": 0.15, "onset_of_direct_absorption_at_10_per_μm_eV": 7.41, "direct_absorption_at_589_nm_per_μm": 0, "efficiency_of_an_ideal_solar_cell_0.5_μm_thick_by_direct_absorption_percent": 0.0}, "ground_state": {"method": "r²SCAN+rVV10", "program": "dft", "energy_above_hull_meV_per_atom": 71, "magnetic_order": "none"}, "notes_on_the_results": {"notes": ["Every transition is moved up by 1.52 eV, which makes the least direct gap 7.05 eV, as in HSE06. That is also its band gap.", "The transition across r²SCAN+rVV10's least direct gap, at Γ, is forbidden or nearly so: its Kane energy 2|p|²/m is under 0.01 eV. The first transition at that point whose mean Kane energy is 1 eV or more lies 1.38 eV higher.", "The polarisations' onsets lie close together: their spread, from where one reaches 1 per μm to where all do, is 0.04 eV.", "Up to 14 eV, the mean ε₂, smoothed by 0.1 eV, has peaks of 0.63 at 7.8 eV, 3.6 at 11.1 eV and 3.2 at 13.4 eV.", "The remaining notes are on the crystal's structure and ground state.", "Started from a learned potential's guess instead, DFT relaxes the crystal into another form, with space group P2_1/c and 10.77 Å³ per atom, which is 3 meV per atom lower."]}, "run_times": {"this_property": ["HSE06 single point with band energies (64 atoms, 8 k-points, bands at 4 k-points): 38 s on 32 vCPUs (AMD EPYC).", "r²SCAN+rVV10 single point with independent-particle optics (64 atoms, 24 k-points, 379 bands, k·p interpolation between the k-points): 82 s on 16 vCPUs (AMD EPYC).", "r²SCAN+rVV10 single point with independent-particle optics (64 atoms, 24 k-points, 1 k-point for the optics, 163 empty bands): 29 s on 16 vCPUs (AMD EPYC).", "Together these used 50 vCPU-minutes."]}}